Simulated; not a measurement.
{"material": "amorphous Ta₆₆Nb₂₀Si₇Zr₇ oxide", "family": "amorphous high-κ oxides", "design": {"base": "Ta", "second": "Zr", "second_percent": 7, "third": "Nb", "third_percent": 20, "fourth": "Si", "fourth_percent": 7, "nitrogen": 0}, "nominal_atomic_percent": {"Nb": 5.83, "O": 70.85, "Si": 2.04, "Ta": 19.24, "Zr": 2.04}, "method": "One cell of this glass, which learned potentials quenched from the melt and DFT then relaxed. One cell's values scatter about the glass's. Springs kept the hot anions from pairing. So fast a quench leaves more disorder than a real glass has, and the composition may really crystallise or unmix. VASP then calculated the cells in r²SCAN+rVV10 at one k-point, without spin. A cell counts as relaxed if no force is over 0.15 eV/Å. A learned potential proposes how the ions follow a strain or a field, and directions in which it slides are pinned. That can leave one cell's modulus a fifth too high. The moduli are Voigt's averages, an upper bound. Neighbours are counted within 1.32 times the cation's usual distance to its three nearest anions, and their means are over the cations. The mean bond length averages each kind of bond's median. The formation energy is from the elements' crystals and molecules, whose runs had their own cutoff and k-meshes, with no correction. The electrons' responses are plain r²SCAN's. The spectrum is of independent electrons on a finer mesh, with the empty bands raised by HSE06's shift. Tauc's line is fitted where α is 30,000 to 200,000 per cm, and no gap is given where it ends well below the cells' lowest transitions. The index is at 633 nm, from ε∞ in a finite field, with that spectrum's dispersion.", "check_against_measurements": {"summary": "Against measurements on dense films and bulk glasses of oxides and oxynitrides, this method's mean error, and its root-mean-square error in a change, were: density 1% low and 5% (45 cases); Young's modulus 18% low and 21% (29 cases); index 1% high and 3% (34 cases); dielectric constant κ 3% low and 37% (76 cases); Tauc gap 13% low and 23% (31 cases, and 1 with no value). Over amorphous materials of all sorts, they were 1% high and 2% for 50 bond lengths, and 1% high and 13% for 53 coordination numbers. No formation energy or thermal conductivity was compared.", "properties": {"density": {"bar": "met", "least_change_taken_as_resolved": "12%"}, "Young's modulus": {"bar": "missed, with an error in a change of 21% (23% among films), against a bar of 11% and 64% for predicting no change", "least_change_taken_as_resolved": "26%"}, "refractive index": {"bar": "missed, with an error in a change of 4.1% among films, against a bar of 3.5% and 19% for predicting no change", "least_change_taken_as_resolved": "7%"}, "dielectric constant κ": {"bar": "missed, with an error in a change of 37% (45% among films), against a bar of 15% and 90% for predicting no change", "least_change_taken_as_resolved": "57%"}, "Tauc gap": {"bar": "missed, with an error in a change of 23%, against a bar of 9% and 39% for predicting no change", "least_change_taken_as_resolved": "26%"}, "mean bond length": {"bar": "missed, with an error in a change of 2.7% among films, against a bar of 2% and 22% for predicting no change", "least_change_taken_as_resolved": "4%"}, "mean coordination number": {"bar": "missed, with an error in a change of 13% (15% among films), against a bar of 10% and 69% for predicting no change", "least_change_taken_as_resolved": "17%"}}}, "atoms_in_the_cell": {"Nb": 6, "O": 73, "Si": 2, "Ta": 20, "Zr": 2}, "density_g_per_cm3": 5.957, "youngs_modulus_gpa": 76.554, "mean_coordination": 5.433, "mean_bond_length_angstrom": 1.946, "formation_energy_ev_per_atom": -3.016, "bulk_modulus_gpa": 49.58, "shear_modulus_gpa": 30.803, "failures": [], "structure_from_the_learned_potential": {"cubic_cell_side_angstrom": 11.592, "positions_angstrom": {"Nb": [[5.935, 4.623, 11.582], [7.293, 8.161, 5.026], [4.597, 6.925, 9.394], [9.547, 5.833, 5.866], [6.719, 4.333, 5.013], [9.606, 0.715, 2.374]], "O": [[11.435, 3.703, 0.568], [9.354, 7.937, 5.531], [3.591, 6.722, 2.334], [6.605, 6.858, 9.134], [2.666, 0.459, 5.059], [10.205, 6.027, 3.807], [9.152, 5.173, 1.376], [1.848, 4.182, 2.9], [9.769, 2.217, 7.053], [11.159, 4.566, 5.689], [10.261, 10.977, 3.732], [9.798, 10.785, 1.1], [7.227, 8.797, 6.996], [11.176, 3.562, 3.435], [11.227, 6.952, 6.662], [10.352, 0.078, 9.405], [11.579, 9.761, 10.761], [2.847, 8.974, 0.451], [2.851, 9.193, 3.724], [5.059, 8.033, 10.881], [0.486, 1.978, 5.556], [0.367, 7.612, 9.325], [2.296, 2.154, 0.967], [9.749, 2.76, 9.897], [7.44, 9.818, 9.713], [7.584, 6.228, 5.653], [4.515, 10.437, 10.011], [0.539, 9.714, 2.278], [3.375, 0.518, 7.763], [4.817, 3.454, 0.763], [7.611, 3.924, 11.15], [9.427, 5.406, 7.665], [9.267, 2.193, 1.087], [6.599, 0.892, 5.539], [8.442, 11.534, 7.424], [6.157, 6.07, 1.171], [4.496, 8.38, 8.223], [10.228, 5.336, 10.42], [5.026, 10.18, 6.267], [5.021, 11.099, 3.896], [9.478, 7.799, 0.582], [0.91, 6.76, 3.099], [1.976, 5.46, 5.41], [7.55, 10.0, 4.866], [2.681, 9.831, 6.611], [9.423, 7.705, 8.963], [7.656, 7.3, 3.125], [7.6, 1.172, 9.617], [2.118, 9.744, 9.237], [0.766, 0.423, 7.728], [6.357, 10.715, 0.219], [5.797, 3.879, 6.379], [2.484, 3.088, 7.127], [11.501, 1.242, 2.193], [4.989, 5.097, 10.095], [10.764, 9.525, 7.279], [5.853, 11.232, 8.163], [9.433, 1.717, 4.056], [5.106, 1.347, 10.814], [4.843, 1.644, 2.524], [5.343, 8.731, 1.926], [6.725, 2.84, 3.841], [2.817, 6.934, 10.213], [0.101, 9.023, 4.898], [0.7, 5.095, 8.354], [8.76, 4.087, 5.289], [10.126, 8.534, 2.789], [5.568, 7.954, 4.479], [3.847, 11.276, 0.974], [0.663, 7.765, 0.583], [5.608, 5.397, 3.854], [7.645, 0.389, 2.571], [3.554, 5.815, 7.912]], "Si": [[11.075, 9.64, 3.544], [10.819, 8.426, 6.129]], "Ta": [[7.693, 8.288, 8.77], [9.516, 3.715, 11.541], [10.368, 2.735, 5.298], [6.954, 10.961, 6.519], [2.149, 4.928, 7.202], [5.362, 6.906, 2.719], [0.759, 2.881, 1.912], [6.22, 11.54, 10.108], [10.741, 9.192, 0.784], [9.259, 6.777, 2.289], [1.654, 8.33, 10.554], [4.066, 1.538, 0.848], [1.999, 1.289, 6.652], [6.253, 0.988, 3.617], [9.254, 1.345, 8.695], [4.777, 9.617, 0.384], [3.582, 10.384, 4.937], [3.949, 10.271, 8.04], [10.738, 6.187, 8.905], [0.657, 5.168, 4.009]], "Zr": [[0.159, 10.401, 8.712], [2.089, 8.108, 2.223]]}}, "structure_relaxed_by_dft": {"cubic_cell_side_angstrom": 11.588, "positions_angstrom": {"Nb": [[5.969, 4.609, 0.01], [7.281, 8.155, 5.003], [4.599, 6.897, 9.378], [9.554, 5.858, 5.859], [6.718, 4.335, 5.039], [9.563, 0.733, 2.354]], "O": [[11.463, 3.692, 0.559], [9.348, 7.955, 5.507], [3.581, 6.706, 2.317], [6.598, 6.795, 9.101], [2.659, 0.43, 5.056], [10.201, 6.043, 3.817], [9.195, 5.179, 1.362], [1.86, 4.168, 2.912], [9.753, 2.22, 7.032], [11.166, 4.577, 5.684], [10.218, 10.979, 3.712], [9.778, 10.798, 1.09], [7.215, 8.787, 6.982], [11.165, 3.566, 3.427], [11.224, 6.981, 6.642], [10.32, 0.046, 9.405], [0.032, 9.809, 10.775], [2.873, 8.953, 0.441], [2.823, 9.154, 3.721], [5.065, 7.987, 10.889], [0.47, 1.964, 5.537], [0.347, 7.707, 9.287], [2.298, 2.122, 0.959], [9.78, 2.749, 9.883], [7.399, 9.785, 9.713], [7.582, 6.244, 5.675], [4.528, 10.41, 10.042], [0.534, 9.732, 2.255], [3.354, 0.505, 7.764], [4.942, 3.373, 0.81], [7.657, 3.981, 11.113], [9.449, 5.409, 7.656], [9.268, 2.209, 1.067], [6.543, 0.885, 5.565], [8.426, 11.539, 7.414], [6.181, 6.035, 1.219], [4.542, 8.396, 8.251], [10.282, 5.347, 10.395], [5.009, 10.177, 6.29], [5.012, 11.06, 3.915], [9.453, 7.817, 0.579], [0.885, 6.762, 3.068], [1.981, 5.476, 5.394], [7.537, 9.998, 4.862], [2.672, 9.781, 6.613], [9.404, 7.706, 8.932], [7.644, 7.291, 3.138], [7.602, 1.175, 9.615], [2.142, 9.781, 9.24], [0.748, 0.424, 7.728], [6.391, 10.691, 0.239], [5.844, 3.856, 6.433], [2.483, 3.079, 7.105], [11.473, 1.241, 2.195], [4.945, 5.092, 10.17], [10.727, 9.559, 7.259], [5.844, 11.216, 8.182], [9.411, 1.726, 4.041], [5.09, 1.31, 10.825], [4.753, 1.632, 2.609], [5.38, 8.704, 1.94], [6.688, 2.84, 3.871], [2.797, 6.951, 10.153], [0.102, 9.052, 4.884], [0.733, 5.148, 8.325], [8.761, 4.114, 5.271], [10.135, 8.527, 2.775], [5.534, 7.981, 4.495], [3.879, 11.243, 1.009], [0.656, 7.775, 0.56], [5.584, 5.42, 3.923], [7.607, 0.418, 2.561], [3.621, 5.807, 7.868]], "Si": [[11.066, 9.66, 3.528], [10.805, 8.462, 6.112]], "Ta": [[7.661, 8.261, 8.758], [9.553, 3.733, 11.508], [10.347, 2.748, 5.284], [6.932, 10.938, 6.522], [2.188, 4.93, 7.179], [5.353, 6.896, 2.741], [0.77, 2.859, 1.914], [6.233, 11.525, 10.122], [10.732, 9.212, 0.776], [9.257, 6.786, 2.277], [1.664, 8.36, 10.548], [4.074, 1.516, 0.88], [1.974, 1.282, 6.634], [6.216, 0.985, 3.643], [9.246, 1.334, 8.679], [4.811, 9.59, 0.388], [3.565, 10.338, 4.946], [3.941, 10.274, 8.065], [10.766, 6.224, 8.875], [0.659, 5.167, 3.998]], "Zr": [[0.149, 10.392, 8.719], [2.084, 8.09, 2.205]]}}, "run_times": ["melt and quench on the learned potential PET-MAD-S 1.6 (with VASP's single points, to correct its pressure), 6 runs (96 to 103 atoms): 6,066 to 8,705 s each on 4 vCPUs (AMD EPYC).", "r²SCAN+rVV10 relaxation in VASP, 6 runs (96 to 103 atoms): 349 to 2,021 s each on 16 vCPUs (AMD EPYC, Intel Xeon).", "r²SCAN response to a field in VASP, 4 runs (96 to 103 atoms): 1,485 to 3,890 s each on 16 vCPUs (AMD EPYC, Intel Xeon).", "r²SCAN response to a field in VASP (again, by damped steps, as the Born charges had missed their sum rule), 2 runs (103 atoms): 2,934 to 4,761 s each on 16 vCPUs (AMD EPYC).", "r²SCAN+rVV10 force constants in VASP, 4 runs (96 to 103 atoms): 326 to 1,117 s each on 16 vCPUs (AMD EPYC, Intel Xeon).", "r²SCAN+rVV10 elastic constants in VASP, 6 runs (96 to 103 atoms): 534 to 2,437 s each on 16 vCPUs (AMD EPYC, Intel Xeon).", "HSE06 levels in VASP, 4 runs (96 to 103 atoms): 254 to 426 s each on 16 vCPUs (AMD EPYC, Intel Xeon).", "r²SCAN optical spectrum in VASP, 4 runs (96 to 103 atoms): 497 to 1,104 s each on 16 vCPUs (AMD EPYC, Intel Xeon)."]}